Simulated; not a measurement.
{"material": "amorphous Sr₀.₆Mg₀.₄O₁ on 4H-SiC", "family": "amorphous insulators on GaN and silicon carbide", "design": {"channel": "4H-SiC", "host": "Sr", "guest": "Mg", "share": 0.4, "nitrogen": 0}, "what": "one periodic stack of amorphous Sr₀.₆Mg₀.₄O₁ and 4H-SiC(0001), with two interfaces", "formula": "Mg21Sr31C120H24O64Si120", "method": "Quenched from the melt with the learned potential PET-MAD, and partly relaxed in r²SCAN with the channel's inner planes held. The barriers use this stack's line-up, HSE06 edges for the channel, and dielectric-dependent PBE0 edges for the vibrating glass. The channel is two mirrored halves, whose backs are capped with hydrogen and face each other across a gap.", "check_against_measurements": {"summary": "Barriers for holes were compared with 18 photoemission values from three groups, mostly of simple oxides on GaN. A change of insulator within one group's values was 0.63 eV off, against 1.03 eV for predicting no change, but among the metal oxides alone it was hardly better than predicting no change. Barriers for electrons failed the same check (1.6 eV off, no better than no change), and oxynitrides, the interface's own dipole and the other properties are unchecked.", "properties": {"barrier for holes": {"bar": "missed, with an error in a change of 0.63 eV, where 0.5 was allowed and predicting no change gives 1.03", "least_change_taken_as_resolved": "0.65 eV"}}, "failed": {"barrier for electrons": "an error in a change of 1.63 eV, against a bar of 0.50 and 1.60 for predicting no change"}}, "known_limit": "Against 12 measured cases on GaN and SiC, ten of this method's conduction edges were within about 0.8 eV, as often high as low. MgO's was about 3 eV too low, and that of an oxide of Al and Ti 1.5 eV too high. So a change in the barrier for electrons between insulators was no better than predicting none.", "caveats": ["By our own rule, a cell is partly crystallised if its cations' strongest Bragg peak is over half a perfect crystal's. Glassy ones have 0.15 to 0.4 of it, and some lie between.", "The hybrid's gaps of these glasses can miss those of real films by about 2 eV either way. Silica's is 9.9 eV against a measured 8.9 (Afanas'ev and Stesmans, 2000), and MgO's barriers on GaN are 2.3 eV for holes and 0.1 for electrons, against a measured 1.2 and 2.8 (Supardan and colleagues, 2019)."], "quench_ps": 13.8, "partly_crystallised": false, "strongest_bragg_peak_of_the_cations": 0.224, "barriers_ev": {"electrons": -0.115, "holes": 1.909}, "r2scan_gap_at_one_k_point_ev": 1.805, "largest_force_left_ev_angstrom": 0.195, "structure_from_learned_potential": {"lattice_angstrom": [[9.228, 5.328, 0.0], [-9.228, 5.328, 0.0], [0.0, 0.0, 49.326]], "sites_fractional": [["Si", 0.9967, 0.499, 0.5468], ["Si", 0.1645, 0.8368, 0.5574], ["Si", 0.9979, 0.0035, 0.5571], ["Si", 0.162, 0.3353, 0.5569], ["Si", 0.3289, 0.6653, 0.5583], ["Si", 0.3334, 0.1679, 0.5566], ["Si", 0.501, 0.5032, 0.5576], ["Si", 0.6624, 0.8346, 0.555], ["Si", 0.5021, 0.0034, 0.5573], ["Si", 0.6696, 0.3337, 0.5563], ["Si", 0.8349, 0.6708, 0.5558], ["Si", 0.8268, 0.1634, 0.5548], ["C", 0.1648, 0.6687, 0.5434], ["C", 0.3325, 0.9997, 0.5437], ["C", 0.1653, 0.1692, 0.5439], ["C", 0.3313, 0.5007, 0.5442], ["C", 0.4942, 0.8327, 0.5437], ["C", 0.5016, 0.3357, 0.544], ["C", 0.6666, 0.6677, 0.543], ["C", 0.8321, 0.0001, 0.5423], ["C", 0.6641, 0.1671, 0.5422], ["C", 0.8314, 0.5029, 0.5421], ["C", 0.0007, 0.8376, 0.5434], ["C", 0.9966, 0.3316, 0.5419], ["Si", 0.1677, 0.6683, 0.5042], ["Si", 0.3333, 0.0001, 0.5053], ["Si", 0.1666, 0.1671, 0.5053], ["Si", 0.3337, 0.5002, 0.5055], ["Si", 0.4987, 0.8331, 0.5052], ["Si", 0.4999, 0.3335, 0.5054], ["Si", 0.6664, 0.6668, 0.5049], ["Si", 0.8331, 0.9995, 0.5046], ["Si", 0.6651, 0.1659, 0.5046], ["Si", 0.8319, 0.5005, 0.5036], ["Si", 0.0004, 0.835, 0.505], ["Si", 0.9997, 0.3321, 0.5036], ["C", 0.1667, 0.5, 0.4919], ["C", 0.3333, 0.8333, 0.4919], ["C", 0.1667, 1.0, 0.4919], ["C", 0.3333, 0.3333, 0.4919], ["C", 0.5, 0.6667, 0.4919], ["C", 0.5, 0.1667, 0.4919], ["C", 0.6667, 0.5, 0.4919], ["C", 0.8333, 0.8333, 0.4919], ["C", 0.6667, 1.0, 0.4919], ["C", 0.8333, 0.3333, 0.4919], ["C", 0.0, 0.6667, 0.4919], ["C", 0.0, 0.1667, 0.4919], ["Si", 0.1667, 0.5, 0.4535], ["Si", 0.3333, 0.8333, 0.4535], ["Si", 0.1667, 1.0, 0.4535], ["Si", 0.3333, 0.3333, 0.4535], ["Si", 0.5, 0.6667, 0.4535], ["Si", 0.5, 0.1667, 0.4535], ["Si", 0.6667, 0.5, 0.4535], ["Si", 0.8333, 0.8333, 0.4535], ["Si", 0.6667, 1.0, 0.4535], ["Si", 0.8333, 0.3333, 0.4535], ["Si", 0.0, 0.6667, 0.4535], ["Si", 0.0, 0.1667, 0.4535], ["C", 0.1667, 0.6667, 0.4407], ["C", 0.3333, 0.0, 0.4407], ["C", 0.1667, 0.1667, 0.4407], ["C", 0.3333, 0.5, 0.4407], ["C", 0.5, 0.8333, 0.4407], ["C", 0.5, 0.3333, 0.4407], ["C", 0.6667, 0.6667, 0.4407], ["C", 0.8333, 0.0, 0.4407], ["C", 0.6667, 0.1667, 0.4407], ["C", 0.8333, 0.5, 0.4407], ["C", 0.0, 0.8333, 0.4407], ["C", 0.0, 0.3333, 0.4407], ["Si", 0.1667, 0.6667, 0.4024], ["Si", 0.3333, 0.0, 0.4024], ["Si", 0.1667, 0.1667, 0.4024], ["Si", 0.3333, 0.5, 0.4024], ["Si", 0.5, 0.8333, 0.4024], ["Si", 0.5, 0.3333, 0.4024], ["Si", 0.6667, 0.6667, 0.4024], ["Si", 0.8333, 0.0, 0.4024], ["Si", 0.6667, 0.1667, 0.4024], ["Si", 0.8333, 0.5, 0.4024], ["Si", 0.0, 0.8333, 0.4024], ["Si", 0.0, 0.3333, 0.4024], ["C", 1.0, 0.5, 0.3898], ["C", 0.1667, 0.8333, 0.3898], ["C", 0.0, 0.0, 0.3898], ["C", 0.1667, 0.3333, 0.3898], ["C", 0.3333, 0.6667, 0.3898], ["C", 0.3333, 0.1667, 0.3898], ["C", 0.5, 0.5, 0.3898], ["C", 0.6667, 0.8333, 0.3898], ["C", 0.5, 1.0, 0.3898], ["C", 0.6667, 0.3333, 0.3898], ["C", 0.8333, 0.6667, 0.3898], ["C", 0.8333, 0.1667, 0.3898], ["Si", 1.0, 0.5, 0.3514], ["Si", 0.1667, 0.8333, 0.3514], ["Si", 0.0, 0.0, 0.3514], ["Si", 0.1667, 0.3333, 0.3514], ["Si", 0.3333, 0.6667, 0.3514], ["Si", 0.3333, 0.1667, 0.3514], ["Si", 0.5, 0.5, 0.3514], ["Si", 0.6667, 0.8333, 0.3514], ["Si", 0.5, 1.0, 0.3514], ["Si", 0.6667, 0.3333, 0.3514], ["Si", 0.8333, 0.6667, 0.3514], ["Si", 0.8333, 0.1667, 0.3514], ["C", 0.1667, 0.6667, 0.3386], ["C", 0.3333, 0.0, 0.3386], ["C", 0.1667, 0.1667, 0.3386], ["C", 0.3333, 0.5, 0.3386], ["C", 0.5, 0.8333, 0.3386], ["C", 0.5, 0.3333, 0.3386], ["C", 0.6667, 0.6667, 0.3386], ["C", 0.8333, 0.0, 0.3386], ["C", 0.6667, 0.1667, 0.3386], ["C", 0.8333, 0.5, 0.3386], ["C", 0.0, 0.8333, 0.3386], ["C", 0.0, 0.3333, 0.3386], ["H", 0.1667, 0.6667, 0.3169], ["H", 0.3333, 0.0, 0.3169], ["H", 0.1667, 0.1667, 0.3169], ["H", 0.3333, 0.5, 0.3169], ["H", 0.5, 0.8333, 0.3169], ["H", 0.5, 0.3333, 0.3169], ["H", 0.6667, 0.6667, 0.3169], ["H", 0.8333, 0.0, 0.3169], ["H", 0.6667, 0.1667, 0.3169], ["H", 0.8333, 0.5, 0.3169], ["H", 0.0, 0.8333, 0.3169], ["H", 0.0, 0.3333, 0.3169], ["Si", 0.999, 0.5041, 1.0], ["Si", 0.1623, 0.8363, 0.9968], ["Si", 0.0021, 0.0094, 0.9995], ["Si", 0.1674, 0.3357, 0.0006], ["Si", 0.335, 0.6684, 1.0], ["Si", 0.3323, 0.1683, 0.9993], ["Si", 0.4993, 0.4993, 1.0], ["Si", 0.6658, 0.8355, 0.0], ["Si", 0.4989, 0.0002, 0.998], ["Si", 0.6708, 0.3406, 0.9986], ["Si", 0.8329, 0.6725, 0.9993], ["Si", 0.8329, 0.1695, 0.008], ["C", 0.1672, 0.6707, 0.0116], ["C", 0.3322, 0.0003, 0.0112], ["C", 0.1681, 0.1711, 0.0132], ["C", 0.3334, 0.5016, 0.0132], ["C", 0.4998, 0.8362, 0.0126], ["C", 0.5016, 0.334, 0.0124], ["C", 0.665, 0.6682, 0.0127], ["C", 0.8324, 0.002, 0.0134], ["C", 0.6651, 0.1694, 0.0121], ["C", 0.8341, 0.5049, 0.0126], ["C", 0.0, 0.8392, 0.0121], ["C", 0.0007, 0.3367, 0.0132], ["Si", 0.1669, 0.6684, 0.0504], ["Si", 0.3324, 0.9992, 0.0501], ["Si", 0.1676, 0.1672, 0.0511], ["Si", 0.3338, 0.5004, 0.0511], ["Si", 0.4992, 0.8334, 0.0508], ["Si", 0.5004, 0.3337, 0.0507], ["Si", 0.6661, 0.6665, 0.0508], ["Si", 0.8332, 0.9992, 0.052], ["Si", 0.6651, 0.1669, 0.0515], ["Si", 0.8333, 0.5015, 0.0508], ["Si", 0.0008, 0.8344, 0.0504], ["Si", 0.001, 0.3347, 0.052], ["C", 0.1667, 0.5, 0.0637], ["C", 0.3333, 0.8333, 0.0637], ["C", 0.1667, 1.0, 0.0637], ["C", 0.3333, 0.3333, 0.0637], ["C", 0.5, 0.6667, 0.0637], ["C", 0.5, 0.1667, 0.0637], ["C", 0.6667, 0.5, 0.0637], ["C", 0.8333, 0.8333, 0.0637], ["C", 0.6667, 1.0, 0.0637], ["C", 0.8333, 0.3333, 0.0637], ["C", 0.0, 0.6667, 0.0637], ["C", 0.0, 0.1667, 0.0637], ["Si", 0.1667, 0.5, 0.1021], ["Si", 0.3333, 0.8333, 0.1021], ["Si", 0.1667, 1.0, 0.1021], ["Si", 0.3333, 0.3333, 0.1021], ["Si", 0.5, 0.6667, 0.1021], ["Si", 0.5, 0.1667, 0.1021], ["Si", 0.6667, 0.5, 0.1021], ["Si", 0.8333, 0.8333, 0.1021], ["Si", 0.6667, 1.0, 0.1021], ["Si", 0.8333, 0.3333, 0.1021], ["Si", 0.0, 0.6667, 0.1021], ["Si", 0.0, 0.1667, 0.1021], ["C", 0.1667, 0.6667, 0.1149], ["C", 0.3333, 0.0, 0.1149], ["C", 0.1667, 0.1667, 0.1149], ["C", 0.3333, 0.5, 0.1149], ["C", 0.5, 0.8333, 0.1149], ["C", 0.5, 0.3333, 0.1149], ["C", 0.6667, 0.6667, 0.1149], ["C", 0.8333, 0.0, 0.1149], ["C", 0.6667, 0.1667, 0.1149], ["C", 0.8333, 0.5, 0.1149], ["C", 0.0, 0.8333, 0.1149], ["C", 0.0, 0.3333, 0.1149], ["Si", 0.1667, 0.6667, 0.1531], ["Si", 0.3333, 0.0, 0.1531], ["Si", 0.1667, 0.1667, 0.1531], ["Si", 0.3333, 0.5, 0.1531], ["Si", 0.5, 0.8333, 0.1531], ["Si", 0.5, 0.3333, 0.1531], ["Si", 0.6667, 0.6667, 0.1531], ["Si", 0.8333, 0.0, 0.1531], ["Si", 0.6667, 0.1667, 0.1531], ["Si", 0.8333, 0.5, 0.1531], ["Si", 0.0, 0.8333, 0.1531], ["Si", 0.0, 0.3333, 0.1531], ["C", 1.0, 0.5, 0.1658], ["C", 0.1667, 0.8333, 0.1658], ["C", 0.0, 0.0, 0.1658], ["C", 0.1667, 0.3333, 0.1658], ["C", 0.3333, 0.6667, 0.1658], ["C", 0.3333, 0.1667, 0.1658], ["C", 0.5, 0.5, 0.1658], ["C", 0.6667, 0.8333, 0.1658], ["C", 0.5, 1.0, 0.1658], ["C", 0.6667, 0.3333, 0.1658], ["C", 0.8333, 0.6667, 0.1658], ["C", 0.8333, 0.1667, 0.1658], ["Si", 1.0, 0.5, 0.2042], ["Si", 0.1667, 0.8333, 0.2042], ["Si", 0.0, 0.0, 0.2042], ["Si", 0.1667, 0.3333, 0.2042], ["Si", 0.3333, 0.6667, 0.2042], ["Si", 0.3333, 0.1667, 0.2042], ["Si", 0.5, 0.5, 0.2042], ["Si", 0.6667, 0.8333, 0.2042], ["Si", 0.5, 1.0, 0.2042], ["Si", 0.6667, 0.3333, 0.2042], ["Si", 0.8333, 0.6667, 0.2042], ["Si", 0.8333, 0.1667, 0.2042], ["C", 0.1667, 0.6667, 0.217], ["C", 0.3333, 0.0, 0.217], ["C", 0.1667, 0.1667, 0.217], ["C", 0.3333, 0.5, 0.217], ["C", 0.5, 0.8333, 0.217], ["C", 0.5, 0.3333, 0.217], ["C", 0.6667, 0.6667, 0.217], ["C", 0.8333, 0.0, 0.217], ["C", 0.6667, 0.1667, 0.217], ["C", 0.8333, 0.5, 0.217], ["C", 0.0, 0.8333, 0.217], ["C", 0.0, 0.3333, 0.217], ["H", 0.1667, 0.6667, 0.2387], ["H", 0.3333, 0.0, 0.2387], ["H", 0.1667, 0.1667, 0.2387], ["H", 0.3333, 0.5, 0.2387], ["H", 0.5, 0.8333, 0.2387], ["H", 0.5, 0.3333, 0.2387], ["H", 0.6667, 0.6667, 0.2387], ["H", 0.8333, 0.0, 0.2387], ["H", 0.6667, 0.1667, 0.2387], ["H", 0.8333, 0.5, 0.2387], ["H", 0.0, 0.8333, 0.2387], ["H", 0.0, 0.3333, 0.2387], ["Mg", 0.5253, 0.6686, 0.9493], ["Sr", 0.3258, 0.5746, 0.6856], ["O", 0.6675, 0.8395, 0.9675], ["Sr", 0.8142, 0.4853, 0.7427], ["O", 0.0369, 0.4151, 0.6866], ["Sr", 0.4702, 0.8809, 0.7991], ["O", 0.77, 0.7947, 0.6419], ["O", 0.5657, 0.8583, 0.8433], ["Sr", 0.0456, 0.8977, 0.6408], ["Sr", 0.511, 0.6895, 0.749], ["O", 0.4758, 0.0564, 0.6975], ["O", 0.0242, 0.4594, 0.7701], ["O", 0.2545, 0.2163, 0.8022], ["O", 0.3209, 0.4697, 0.7292], ["O", 0.7745, 0.4921, 0.794], ["Sr", 0.4981, 0.7096, 0.6227], ["Mg", 0.3456, 0.5513, 0.8976], ["O", 0.8253, 0.1639, 0.587], ["O", 0.1388, 0.1488, 0.7345], ["O", 0.3188, 0.357, 0.9105], ["Mg", 0.4653, 0.6433, 0.8377], ["O", 0.611, 0.5796, 0.8466], ["O", 0.2951, 0.4957, 0.8581], ["O", 0.8577, 0.1514, 0.8838], ["Sr", 0.9057, 0.9111, 0.7308], ["O", 0.7483, 0.9103, 0.7684], ["O", 0.6538, 0.7782, 0.7064], ["O", 0.5177, 0.7263, 0.9128], ["O", 0.2596, 0.8539, 0.8206], ["O", 0.9538, 0.3855, 0.8289], ["Sr", 0.5149, 0.2539, 0.7982], ["O", 0.5214, 0.85, 0.6655], ["Sr", 0.7492, 0.7514, 0.8034], ["Sr", 0.0635, 0.6771, 0.7943], ["Mg", 0.3552, 0.3072, 0.7317], ["O", 0.001, 0.4937, 0.9674], ["O", 0.5815, 0.2238, 0.8509], ["O", 0.8065, 0.4118, 0.8922], ["O", 0.7447, 0.233, 0.7359], ["O", 0.9217, 0.6726, 0.7106], ["Mg", 0.8138, 0.8278, 0.6034], ["O", 0.6827, 0.3432, 0.966], ["O", 0.1648, 0.8322, 0.5906], ["O", 0.9849, 0.0017, 0.5906], ["O", 0.8979, 0.8788, 0.9136], ["Sr", 0.259, 0.8871, 0.7296], ["O", 0.4893, 0.4923, 0.9667], ["Mg", 0.7232, 0.8959, 0.6693], ["Sr", 0.7679, 0.4715, 0.8465], ["Sr", 0.3375, 0.8252, 0.9321], ["O", 0.393, 0.1589, 0.7544], ["O", 0.8336, 0.6799, 0.9665], ["O", 0.9393, 0.6144, 0.6488], ["Sr", 0.4021, 0.9692, 0.862], ["Sr", 0.0693, 0.1008, 0.895], ["Sr", 0.1298, 0.99, 0.827], ["O", 0.0934, 0.1571, 0.645], ["Mg", 0.8531, 0.3494, 0.7941], ["Sr", 0.0536, 0.577, 0.6107], ["Mg", 0.5897, 0.9437, 0.7059], ["Sr", 0.7204, 0.7923, 0.8762], ["O", 0.7039, 0.3486, 0.5883], ["Sr", 0.7536, 0.2636, 0.6775], ["Sr", 0.6885, 0.5968, 0.6844], ["O", 0.2332, 0.7458, 0.6907], ["O", 0.1485, 0.8353, 0.9635], ["O", 0.3062, 0.6568, 0.5908], ["O", 0.243, 0.0759, 0.8698], ["O", 0.2943, 0.9857, 0.6447], ["O", 0.3282, 0.1762, 0.9664], ["O", 0.5048, 0.51, 0.5905], ["O", 0.4364, 0.6347, 0.798], ["Mg", 0.9718, 0.1712, 0.6115], ["O", 0.136, 0.3316, 0.5895], ["Mg", 0.1603, 0.5001, 0.9493], ["Sr", 0.8593, 0.5256, 0.9352], ["O", 0.5133, 0.0196, 0.5904], ["Mg", 0.9848, 0.22, 0.6672], ["Mg", 0.9713, 0.8608, 0.9486], ["O", 0.8873, 0.9168, 0.8383], ["Sr", 0.5044, 0.1922, 0.9362], ["O", 0.4964, 0.9116, 0.7446], ["Mg", 0.6947, 0.1929, 0.6127], ["Mg", 0.1935, 0.093, 0.7684], ["Sr", 0.4059, 0.3306, 0.865], ["Mg", 0.5442, 0.1859, 0.7286], ["Sr", 0.0455, 0.3221, 0.7311], ["O", 0.1841, 0.5721, 0.9131], ["O", 0.8205, 0.0725, 0.6917], ["Sr", 0.7239, 0.9894, 0.9278], ["O", 0.5071, 0.0057, 0.9652], ["Sr", 0.1995, 0.4161, 0.804], ["O", 0.6591, 0.8349, 0.5876], ["Sr", 0.4086, 0.2176, 0.6699], ["Sr", 0.3073, 0.3229, 0.6183], ["Sr", 0.0366, 0.4193, 0.875], ["Mg", 0.316, 0.3316, 0.9489], ["Mg", 0.6978, 0.2059, 0.8835], ["O", 0.9937, 0.0246, 0.9674], ["O", 0.5571, 0.3667, 0.7136], ["Mg", 0.6964, 0.0624, 0.7595], ["O", 0.8444, 0.6742, 0.5888], ["O", 0.5437, 0.0472, 0.9053], ["Sr", 0.6845, 0.4973, 0.6224], ["O", 0.8626, 0.2256, 0.638], ["O", 0.4593, 0.4864, 0.6548], ["O", 0.165, 0.3432, 0.9676], ["O", 0.3409, 0.6612, 0.9665], ["O", 0.6834, 0.1469, 0.7944], ["Mg", 0.3403, 0.0018, 0.6068], ["Sr", 0.7982, 0.0865, 0.8341], ["Mg", 0.0294, 0.6131, 0.6836], ["O", 0.0639, 0.8796, 0.7723], ["O", 0.6021, 0.2647, 0.6425], ["O", 0.332, 0.1607, 0.5893], ["Mg", 0.3758, 0.9057, 0.6688]]}, "structure_after_r2scan": {"lattice_angstrom": [[9.228, 5.328, 0.0], [-9.228, 5.328, 0.0], [0.0, 0.0, 49.326]], "sites_fractional": [["Si", 0.9984, 0.4975, 0.5456], ["Si", 0.166, 0.8363, 0.5567], ["Si", 0.9996, 0.0011, 0.5564], ["Si", 0.1649, 0.3338, 0.557], ["Si", 0.3324, 0.6642, 0.5578], ["Si", 0.3357, 0.1655, 0.5565], ["Si", 0.5035, 0.501, 0.5574], ["Si", 0.6647, 0.8335, 0.5552], ["Si", 0.5051, 0.0016, 0.5567], ["Si", 0.6705, 0.3307, 0.5563], ["Si", 0.8368, 0.6678, 0.5552], ["Si", 0.8308, 0.165, 0.5551], ["C", 0.1665, 0.6674, 0.5434], ["C", 0.335, 0.9986, 0.5435], ["C", 0.1676, 0.1678, 0.544], ["C", 0.3338, 0.4993, 0.5442], ["C", 0.497, 0.8315, 0.5435], ["C", 0.5029, 0.3336, 0.544], ["C", 0.6684, 0.6666, 0.543], ["C", 0.8337, 0.0001, 0.5426], ["C", 0.667, 0.1657, 0.5422], ["C", 0.8325, 0.5, 0.5418], ["C", 0.0017, 0.8356, 0.543], ["C", 0.9999, 0.3314, 0.5419], ["Si", 0.1679, 0.668, 0.5039], ["Si", 0.3337, 0.0, 0.5052], ["Si", 0.1672, 0.167, 0.5053], ["Si", 0.3342, 0.4997, 0.5055], ["Si", 0.4994, 0.8328, 0.5052], ["Si", 0.5001, 0.3329, 0.5054], ["Si", 0.6668, 0.6668, 0.505], ["Si", 0.833, 0.9995, 0.5047], ["Si", 0.6656, 0.1655, 0.5046], ["Si", 0.8318, 0.4999, 0.5033], ["Si", 0.0005, 0.8348, 0.5048], ["Si", 0.0, 0.3318, 0.5034], ["C", 0.1667, 0.5, 0.4919], ["C", 0.3333, 0.8333, 0.4919], ["C", 0.1667, 1.0, 0.4919], ["C", 0.3333, 0.3333, 0.4919], ["C", 0.5, 0.6667, 0.4919], ["C", 0.5, 0.1667, 0.4919], ["C", 0.6667, 0.5, 0.4919], ["C", 0.8333, 0.8333, 0.4919], ["C", 0.6667, 1.0, 0.4919], ["C", 0.8333, 0.3333, 0.4919], ["C", 0.0, 0.6667, 0.4919], ["C", 0.0, 0.1667, 0.4919], ["Si", 0.1667, 0.5, 0.4535], ["Si", 0.3333, 0.8333, 0.4535], ["Si", 0.1667, 1.0, 0.4535], ["Si", 0.3333, 0.3333, 0.4535], ["Si", 0.5, 0.6667, 0.4535], ["Si", 0.5, 0.1667, 0.4535], ["Si", 0.6667, 0.5, 0.4535], ["Si", 0.8333, 0.8333, 0.4535], ["Si", 0.6667, 1.0, 0.4535], ["Si", 0.8333, 0.3333, 0.4535], ["Si", 0.0, 0.6667, 0.4535], ["Si", 0.0, 0.1667, 0.4535], ["C", 0.1667, 0.6667, 0.4407], ["C", 0.3333, 0.0, 0.4407], ["C", 0.1667, 0.1667, 0.4407], ["C", 0.3333, 0.5, 0.4407], ["C", 0.5, 0.8333, 0.4407], ["C", 0.5, 0.3333, 0.4407], ["C", 0.6667, 0.6667, 0.4407], ["C", 0.8333, 0.0, 0.4407], ["C", 0.6667, 0.1667, 0.4407], ["C", 0.8333, 0.5, 0.4407], ["C", 0.0, 0.8333, 0.4407], ["C", 0.0, 0.3333, 0.4407], ["Si", 0.1667, 0.6667, 0.4024], ["Si", 0.3333, 0.0, 0.4024], ["Si", 0.1667, 0.1667, 0.4024], ["Si", 0.3333, 0.5, 0.4024], ["Si", 0.5, 0.8333, 0.4024], ["Si", 0.5, 0.3333, 0.4024], ["Si", 0.6667, 0.6667, 0.4024], ["Si", 0.8333, 0.0, 0.4024], ["Si", 0.6667, 0.1667, 0.4024], ["Si", 0.8333, 0.5, 0.4024], ["Si", 0.0, 0.8333, 0.4024], ["Si", 0.0, 0.3333, 0.4024], ["C", 1.0, 0.5, 0.3898], ["C", 0.1667, 0.8333, 0.3898], ["C", 0.0, 0.0, 0.3898], ["C", 0.1667, 0.3333, 0.3898], ["C", 0.3333, 0.6667, 0.3898], ["C", 0.3333, 0.1667, 0.3898], ["C", 0.5, 0.5, 0.3898], ["C", 0.6667, 0.8333, 0.3898], ["C", 0.5, 1.0, 0.3898], ["C", 0.6667, 0.3333, 0.3898], ["C", 0.8333, 0.6667, 0.3898], ["C", 0.8333, 0.1667, 0.3898], ["Si", 1.0, 0.5, 0.3514], ["Si", 0.1667, 0.8333, 0.3514], ["Si", 0.0, 0.0, 0.3514], ["Si", 0.1667, 0.3333, 0.3514], ["Si", 0.3333, 0.6667, 0.3514], ["Si", 0.3333, 0.1667, 0.3514], ["Si", 0.5, 0.5, 0.3514], ["Si", 0.6667, 0.8333, 0.3514], ["Si", 0.5, 1.0, 0.3514], ["Si", 0.6667, 0.3333, 0.3514], ["Si", 0.8333, 0.6667, 0.3514], ["Si", 0.8333, 0.1667, 0.3514], ["C", 0.1667, 0.6667, 0.3386], ["C", 0.3333, 0.0, 0.3386], ["C", 0.1667, 0.1667, 0.3386], ["C", 0.3333, 0.5, 0.3386], ["C", 0.5, 0.8333, 0.3386], ["C", 0.5, 0.3333, 0.3386], ["C", 0.6667, 0.6667, 0.3386], ["C", 0.8333, 0.0, 0.3386], ["C", 0.6667, 0.1667, 0.3386], ["C", 0.8333, 0.5, 0.3386], ["C", 0.0, 0.8333, 0.3386], ["C", 0.0, 0.3333, 0.3386], ["H", 0.1667, 0.6667, 0.3169], ["H", 0.3333, 0.0, 0.3169], ["H", 0.1667, 0.1667, 0.3169], ["H", 0.3333, 0.5, 0.3169], ["H", 0.5, 0.8333, 0.3169], ["H", 0.5, 0.3333, 0.3169], ["H", 0.6667, 0.6667, 0.3169], ["H", 0.8333, 0.0, 0.3169], ["H", 0.6667, 0.1667, 0.3169], ["H", 0.8333, 0.5, 0.3169], ["H", 0.0, 0.8333, 0.3169], ["H", 0.0, 0.3333, 0.3169], ["Si", 0.9983, 0.5012, 0.9997], ["Si", 0.1643, 0.8334, 0.9971], ["Si", 0.9997, 0.0063, 0.9992], ["Si", 0.1665, 0.3322, 0.0003], ["Si", 0.3352, 0.6655, 0.0002], ["Si", 0.3317, 0.164, 0.9994], ["Si", 0.498, 0.4952, 0.0002], ["Si", 0.6642, 0.8327, 0.0004], ["Si", 0.4977, 0.9969, 0.9987], ["Si", 0.6692, 0.3367, 0.9987], ["Si", 0.8318, 0.669, 0.9992], ["Si", 0.8318, 0.1669, 0.0077], ["C", 0.167, 0.6675, 0.0116], ["C", 0.3317, 0.9977, 0.0117], ["C", 0.1668, 0.1675, 0.0128], ["C", 0.3324, 0.4985, 0.0132], ["C", 0.499, 0.8333, 0.0129], ["C", 0.5004, 0.3307, 0.0124], ["C", 0.6643, 0.6653, 0.0126], ["C", 0.8315, 0.9997, 0.0133], ["C", 0.6644, 0.1668, 0.0122], ["C", 0.8335, 0.5021, 0.0124], ["C", 0.9998, 0.8366, 0.0117], ["C", 0.9999, 0.3343, 0.013], ["Si", 0.1667, 0.6677, 0.0503], ["Si", 0.3322, 0.9987, 0.0502], ["Si", 0.1673, 0.1666, 0.0508], ["Si", 0.3336, 0.4996, 0.0511], ["Si", 0.4989, 0.8328, 0.0509], ["Si", 0.5003, 0.3331, 0.0506], ["Si", 0.6658, 0.6658, 0.0507], ["Si", 0.833, 0.9991, 0.0519], ["Si", 0.6652, 0.1665, 0.0515], ["Si", 0.8333, 0.501, 0.0506], ["Si", 0.0008, 0.8342, 0.0502], ["Si", 0.0007, 0.3341, 0.0518], ["C", 0.1667, 0.5, 0.0637], ["C", 0.3333, 0.8333, 0.0637], ["C", 0.1667, 1.0, 0.0637], ["C", 0.3333, 0.3333, 0.0637], ["C", 0.5, 0.6667, 0.0637], ["C", 0.5, 0.1667, 0.0637], ["C", 0.6667, 0.5, 0.0637], ["C", 0.8333, 0.8333, 0.0637], ["C", 0.6667, 1.0, 0.0637], ["C", 0.8333, 0.3333, 0.0637], ["C", 0.0, 0.6667, 0.0637], ["C", 0.0, 0.1667, 0.0637], ["Si", 0.1667, 0.5, 0.1021], ["Si", 0.3333, 0.8333, 0.1021], ["Si", 0.1667, 1.0, 0.1021], ["Si", 0.3333, 0.3333, 0.1021], ["Si", 0.5, 0.6667, 0.1021], ["Si", 0.5, 0.1667, 0.1021], ["Si", 0.6667, 0.5, 0.1021], ["Si", 0.8333, 0.8333, 0.1021], ["Si", 0.6667, 1.0, 0.1021], ["Si", 0.8333, 0.3333, 0.1021], ["Si", 0.0, 0.6667, 0.1021], ["Si", 0.0, 0.1667, 0.1021], ["C", 0.1667, 0.6667, 0.1149], ["C", 0.3333, 0.0, 0.1149], ["C", 0.1667, 0.1667, 0.1149], ["C", 0.3333, 0.5, 0.1149], ["C", 0.5, 0.8333, 0.1149], ["C", 0.5, 0.3333, 0.1149], ["C", 0.6667, 0.6667, 0.1149], ["C", 0.8333, 0.0, 0.1149], ["C", 0.6667, 0.1667, 0.1149], ["C", 0.8333, 0.5, 0.1149], ["C", 0.0, 0.8333, 0.1149], ["C", 0.0, 0.3333, 0.1149], ["Si", 0.1667, 0.6667, 0.1531], ["Si", 0.3333, 0.0, 0.1531], ["Si", 0.1667, 0.1667, 0.1531], ["Si", 0.3333, 0.5, 0.1531], ["Si", 0.5, 0.8333, 0.1531], ["Si", 0.5, 0.3333, 0.1531], ["Si", 0.6667, 0.6667, 0.1531], ["Si", 0.8333, 0.0, 0.1531], ["Si", 0.6667, 0.1667, 0.1531], ["Si", 0.8333, 0.5, 0.1531], ["Si", 0.0, 0.8333, 0.1531], ["Si", 0.0, 0.3333, 0.1531], ["C", 1.0, 0.5, 0.1658], ["C", 0.1667, 0.8333, 0.1658], ["C", 0.0, 0.0, 0.1658], ["C", 0.1667, 0.3333, 0.1658], ["C", 0.3333, 0.6667, 0.1658], ["C", 0.3333, 0.1667, 0.1658], ["C", 0.5, 0.5, 0.1658], ["C", 0.6667, 0.8333, 0.1658], ["C", 0.5, 1.0, 0.1658], ["C", 0.6667, 0.3333, 0.1658], ["C", 0.8333, 0.6667, 0.1658], ["C", 0.8333, 0.1667, 0.1658], ["Si", 1.0, 0.5, 0.2042], ["Si", 0.1667, 0.8333, 0.2042], ["Si", 0.0, 0.0, 0.2042], ["Si", 0.1667, 0.3333, 0.2042], ["Si", 0.3333, 0.6667, 0.2042], ["Si", 0.3333, 0.1667, 0.2042], ["Si", 0.5, 0.5, 0.2042], ["Si", 0.6667, 0.8333, 0.2042], ["Si", 0.5, 1.0, 0.2042], ["Si", 0.6667, 0.3333, 0.2042], ["Si", 0.8333, 0.6667, 0.2042], ["Si", 0.8333, 0.1667, 0.2042], ["C", 0.1667, 0.6667, 0.217], ["C", 0.3333, 0.0, 0.217], ["C", 0.1667, 0.1667, 0.217], ["C", 0.3333, 0.5, 0.217], ["C", 0.5, 0.8333, 0.217], ["C", 0.5, 0.3333, 0.217], ["C", 0.6667, 0.6667, 0.217], ["C", 0.8333, 0.0, 0.217], ["C", 0.6667, 0.1667, 0.217], ["C", 0.8333, 0.5, 0.217], ["C", 0.0, 0.8333, 0.217], ["C", 0.0, 0.3333, 0.217], ["H", 0.1667, 0.6667, 0.2387], ["H", 0.3333, 0.0, 0.2387], ["H", 0.1667, 0.1667, 0.2387], ["H", 0.3333, 0.5, 0.2387], ["H", 0.5, 0.8333, 0.2387], ["H", 0.5, 0.3333, 0.2387], ["H", 0.6667, 0.6667, 0.2387], ["H", 0.8333, 0.0, 0.2387], ["H", 0.6667, 0.1667, 0.2387], ["H", 0.8333, 0.5, 0.2387], ["H", 0.0, 0.8333, 0.2387], ["H", 0.0, 0.3333, 0.2387], ["Mg", 0.5315, 0.662, 0.9499], ["Sr", 0.3341, 0.5521, 0.6853], ["O", 0.6643, 0.8358, 0.9677], ["Sr", 0.8104, 0.4685, 0.7419], ["O", 0.0413, 0.3885, 0.6843], ["Sr", 0.4882, 0.8563, 0.7997], ["O", 0.7812, 0.7881, 0.6407], ["O", 0.5817, 0.8357, 0.8438], ["Sr", 0.0572, 0.8847, 0.6388], ["Sr", 0.5056, 0.658, 0.751], ["O", 0.4921, 0.0384, 0.697], ["O", 0.0468, 0.4358, 0.7717], ["O", 0.2683, 0.192, 0.8032], ["O", 0.3274, 0.4457, 0.7282], ["O", 0.7896, 0.4717, 0.794], ["Sr", 0.5001, 0.6915, 0.6218], ["Mg", 0.3571, 0.5272, 0.8983], ["O", 0.8384, 0.1747, 0.5875], ["O", 0.1474, 0.1309, 0.7353], ["O", 0.3284, 0.3303, 0.9104], ["Mg", 0.4777, 0.6186, 0.8394], ["O", 0.6264, 0.559, 0.8481], ["O", 0.3061, 0.469, 0.8588], ["O", 0.8741, 0.1342, 0.8842], ["Sr", 0.9071, 0.8942, 0.7314], ["O", 0.7552, 0.8926, 0.7714], ["O", 0.6526, 0.7417, 0.7128], ["O", 0.5301, 0.7031, 0.9123], ["O", 0.2758, 0.8291, 0.8208], ["O", 0.9633, 0.3555, 0.8296], ["Sr", 0.5284, 0.2295, 0.7984], ["O", 0.5361, 0.8304, 0.6651], ["Sr", 0.7565, 0.728, 0.805], ["Sr", 0.0803, 0.6557, 0.7929], ["Mg", 0.3657, 0.286, 0.7315], ["O", 0.0013, 0.4909, 0.9669], ["O", 0.5964, 0.2032, 0.8515], ["O", 0.821, 0.3955, 0.8926], ["O", 0.7573, 0.2189, 0.7369], ["O", 0.9277, 0.6467, 0.7088], ["Mg", 0.8187, 0.8191, 0.6024], ["O", 0.6792, 0.3364, 0.9659], ["O", 0.1668, 0.8312, 0.5899], ["O", 0.9876, 0.995, 0.5899], ["O", 0.915, 0.8657, 0.9142], ["Sr", 0.2728, 0.8685, 0.7291], ["O", 0.4874, 0.4848, 0.9669], ["Mg", 0.7475, 0.9369, 0.6576], ["Sr", 0.7835, 0.4507, 0.8465], ["Sr", 0.3549, 0.8187, 0.9321], ["O", 0.4057, 0.1413, 0.7545], ["O", 0.8333, 0.6756, 0.9664], ["O", 0.9634, 0.6131, 0.6461], ["Sr", 0.4209, 0.9465, 0.8625], ["Sr", 0.0863, 0.0806, 0.8935], ["Sr", 0.1457, 0.964, 0.827], ["O", 0.1043, 0.1453, 0.6441], ["Mg", 0.8678, 0.3274, 0.7939], ["Sr", 0.0597, 0.5792, 0.6066], ["Mg", 0.6071, 0.9012, 0.7051], ["Sr", 0.7331, 0.7765, 0.8775], ["O", 0.7027, 0.3402, 0.5883], ["Sr", 0.757, 0.2346, 0.68], ["Sr", 0.6987, 0.5996, 0.6838], ["O", 0.2444, 0.7244, 0.69], ["O", 0.1547, 0.8314, 0.9637], ["O", 0.3117, 0.6571, 0.5904], ["O", 0.2614, 0.0509, 0.87], ["O", 0.3089, 0.9737, 0.6445], ["O", 0.3278, 0.1664, 0.9665], ["O", 0.5091, 0.5052, 0.5904], ["O", 0.4488, 0.6068, 0.8], ["Mg", 0.9742, 0.1529, 0.6111], ["O", 0.1393, 0.3273, 0.5898], ["Mg", 0.1635, 0.4977, 0.9497], ["Sr", 0.8522, 0.5166, 0.9354], ["O", 0.5179, 0.0144, 0.5898], ["Mg", 0.9941, 0.1936, 0.6685], ["Mg", 0.9853, 0.8547, 0.95], ["O", 0.905, 0.8966, 0.8394], ["Sr", 0.5047, 0.1776, 0.9363], ["O", 0.5051, 0.8894, 0.7446], ["Mg", 0.6917, 0.1751, 0.6125], ["Mg", 0.2058, 0.0727, 0.7685], ["Sr", 0.4216, 0.3071, 0.8653], ["Mg", 0.5544, 0.1631, 0.7287], ["Sr", 0.0571, 0.3064, 0.7315], ["O", 0.2007, 0.5582, 0.9128], ["O", 0.8311, 0.0416, 0.6936], ["Sr", 0.7638, 0.9905, 0.9304], ["O", 0.5037, 0.9996, 0.9659], ["Sr", 0.2099, 0.39, 0.8062], ["O", 0.664, 0.8329, 0.5879], ["Sr", 0.428, 0.2072, 0.6694], ["Sr", 0.312, 0.315, 0.6179], ["Sr", 0.0484, 0.3995, 0.8762], ["Mg", 0.3165, 0.3211, 0.9493], ["Mg", 0.7129, 0.1885, 0.8845], ["O", 0.9859, 0.0165, 0.9668], ["O", 0.5653, 0.3449, 0.7131], ["Mg", 0.7034, 0.0415, 0.7595], ["O", 0.849, 0.6665, 0.5881], ["O", 0.5608, 0.0334, 0.9064], ["Sr", 0.6943, 0.4901, 0.6226], ["O", 0.8292, 0.1326, 0.6406], ["O", 0.4706, 0.4708, 0.6541], ["O", 0.1646, 0.3372, 0.9672], ["O", 0.3436, 0.6565, 0.9667], ["O", 0.6946, 0.1259, 0.7948], ["Mg", 0.3453, 0.9932, 0.6061], ["Sr", 0.8136, 0.0665, 0.8339], ["Mg", 0.0395, 0.5963, 0.6817], ["O", 0.0838, 0.8587, 0.7715], ["O", 0.6289, 0.2606, 0.6432], ["O", 0.3361, 0.1543, 0.5893], ["Mg", 0.3894, 0.8891, 0.6688]]}, "definitions": "The barrier for holes is the channel's valence edge less the insulator's, and that for electrons is the insulator's conduction edge less the channel's. By our own rule, the glass's valence edge passes over one filled level for every 20 anions, which in oxides usually puts it 0.2 to 0.7 eV under the highest, and with nitrogen can put it further. Its conduction edge passes over up to as many empty levels that are spread over fewer than ten atoms.", "run_times": ["r²SCAN and HSE06 on the channel's crystal (8 atoms): 8 s on 16 vCPUs (Intel Xeon).", "melt, quench and vibrations of the glass with PET-MAD, 6 runs (110 atoms): 2,054 to 2,183 s each on 4 vCPUs (AMD EPYC).", "r²SCAN relaxation of the glass in the DFT code, 6 runs (110 atoms): 175 to 475 s each on 16 vCPUs (Intel Xeon).", "levels of the glass in the DFT code, once with HSE06 and twice with dielectric-dependent PBE0, 6 runs (110 atoms): 543 to 768 s each on 16 vCPUs (Intel Xeon).", "melt and quench of the insulator on the channel with PET-MAD, 10 runs (284 atoms): 494 to 1,545 s each on 16 vCPUs (AMD EPYC, Intel Xeon).", "r²SCAN relaxation of the stack in the DFT code, 10 runs (380 atoms): 333 to 2,062 s each on 16 vCPUs (Intel Xeon)."]}